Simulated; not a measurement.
{"formula": "ScRhF6", "space_group": "R-3", "property": "point defect", "of": {"defect": "Rh on Sc's site"}, "method": {"name": "r²SCAN supercell at one k-point, searched from several starting structures in PBEsol, corrected for its size, and set against HSE06's band edges", "program": "VASP 6.6.1, with our DFT code for the band edges and the permittivity, and pydefect 0.10.1 for the correction", "known_error": "This sort of defect wasn't checked systematically, but donors' levels deeper than 0.1 eV were 0.4 eV from measured ones on average, and anion vacancies' 0.6 eV; formation energies were 0.5 eV off for Schottky and Frenkel pairs, nearly all in halides, and a like calculation of neutral oxygen vacancies was 0.8 eV off."}, "notes": ["Charges from +2 to −2 were calculated, in a supercell of 64 atoms whose images lie 10.2 Å apart. There, at one k-point, VASP relaxed 13 defect structures with PBEsol, and then, with r²SCAN, the best at each charge that the defect held. A relaxation stops, often at its first step in the second functional, once it is predicted to gain under 4 meV more in the first or 8 meV in the second, and that gain is counted. One that runs out of steps may have up to 50 meV left. The size correction (after Kumagai and Oba) uses a static permittivity of 6.0 to 6.7 by axis.", "An electron that might trap itself beside it wasn't sought. Only the nearest neighbours are listed, so longer bonds may be left out.", "The remaining notes are on the crystal's structure and ground state.", "In our tests on compounds of Rh, Ir, Pd, Pt or Au with oxygen or a halogen, the gap in r²SCAN was typically 30 to 50% narrower than HSE06's, which may itself be too wide."], "caution": "Some of these results are doubtful; see the notes after them.", "values": {"stable_charges": null, "transition_levels": null, "formation_energy_with_fermi_level_at_valence_band_top_eV": null, "formation_energy_with_fermi_level_in_mid_gap_eV": null}, "structure": {"cell": {"a": 5.121, "c": 13.945}, "sites": [["Sc", "3a", 0, 0, 0], ["Rh", "3b", 0, 0, 0.5], ["F", "18f", 0.0053, 0.3712, 0.2494]], "relaxed_in": "r²SCAN", "starting_structure": "a calculated one, made by putting other elements into a structure from the Materials Project or the Crystallography Open Database and relaxing it with the learned potential PET-OMat"}, "ground_state": {"method": "r²SCAN", "program": "our DFT code", "energy_above_hull_meV_per_atom": 22, "magnetic_order": "none"}, "notes_on_the_results": {"notes": ["The band edges are HSE06's, by our DFT code, 4.3 eV apart. Aligned by the mean electrostatic potential, HSE06's valence-band top lies 1.22 eV below r²SCAN's, and its conduction-band bottom 0.75 eV above r²SCAN's, whose gap is 2.35 eV with the supercell's settings. Unless it is said below, a deep level stays put while those edges move, so its depth changes by that edge's shift.", "The defect's levels aren't settled, since at a charge of +2 a run didn't finish or didn't settle.", "The study goes on without counting those runs of the defect, so none of the numbers below is settled. As the Fermi level rises through the gap, the defect's charge goes from +2 to +1, then 0, then −1. (+2/+1) lies 0.53 eV above the valence-band top and 3.79 eV below the conduction-band bottom. (+1/0) lies 1.09 eV above the valence-band top and 3.23 eV below the conduction-band bottom. (0/−1) lies 3.31 eV above the valence-band top and 1.02 eV below the conduction-band bottom.", "At a charge of 0, it has 6 F at 2.00 Å, where Sc had 6 F at 2.02 Å. At a charge of −1, with one unpaired electron and 52% of the atoms' spin on one Rh, it has 6 F at 2.01 to 2.07 Å, where Sc had 6 F at 2.02 Å. At a charge of +1, with one unpaired electron, it has 6 F at 1.99 Å, where Sc had 6 F at 2.02 Å. At a charge of +2, it has 6 F at 1.98 Å, where Sc had 6 F at 2.02 Å.", "Formation energy, not settled: −0.01 eV with the Fermi level in mid-gap (−1.63 eV at the valence-band top and −1.02 eV at the conduction-band bottom), under the conditions of growth that favour the defect most, with chemical potentials, counted from the elements at 0 K, of −3.97 eV for Rh and −13.75 eV for Sc, in equilibrium with solid RhF₃ from the Materials Project. Where the energy is below zero, the defect would form until it had moved the Fermi level. These energies put the crystal 22 meV per atom above its competing phases, which is within the functional's error, so the chemical potentials are those at which those phases coexist.", "At a charge of +1 the defect can capture an electron from the conduction-band bottom, which frees 3.23 eV. Its luminescence isn't settled, since its levels aren't, so these numbers are only for information. The atoms then move, by 0.5 amu^½ Å in mass-weighted distance, and give 0.31 eV to phonons, so the emission peaks at 2.92 eV. Of that relaxation, 0.27 eV is the correction for the cell's size, mostly for the ions' polarisation beyond it. The motion and its forces are only those within the cell. They relax too little within the cell for the phonons' energy to be told from noise, but by a classical estimate the band is 0.30 eV wide at half its height at 300 K. As it came, that energy is 66 meV, for a Huang–Rhys factor of 4.8, which is only for information. The two states' parabolas cross 6.7 eV up, which is the classical barrier to capture without light. Any error in HSE06's gap passes into these energies.", "At a charge of +2 at least one starting structure didn't settle, or rearranged the whole cell, and is left out. Where Rh has a partly filled d or f shell, its levels are less sure, since r²SCAN misplaces such a shell."]}, "run_times": {"this_property": ["Our DFT code, r²SCAN single point (8 atoms, 98 k-points): 6 s on 4 vCPUs (Intel Xeon).", "Our DFT code, HSE06 single point with band energies (8 atoms, 98 k-points, bands at 3 k-points): 28 s on 16 vCPUs (Intel Xeon).", "Our DFT code, r²SCAN single point with band energies (8 atoms, 6×6×6 k-mesh, bands at 4 k-points): 6 s on 4 vCPUs (Intel Xeon).", "Our DFT code, r²SCAN DFPT Γ-point phonons, permittivity and Born charges with their ground state (8 atoms, 162 k-points, 648-point k-mesh for the field's response in a reduced basis): 2.9 min on 16 vCPUs (Intel Xeon).", "pydefect, finite-size charge corrections, 22 runs: 2 to 3 s each on 4 vCPUs (AMD EPYC), summing to 55 s.", "Its runs, timed or not, include those on the perfect crystal, and any on an element, but not those behind its hull of competing phases."]}}